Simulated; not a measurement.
{"step": "Mo(NO)* → Mo* + NO*", "face": "Mo(110)", "about": "Part of a network of reactions for the thermal atomic layer deposition of Mo on itself. The slab was cut from the crystal at rev-vdW-DF2's lattice (a = 3.149 Å), and is 6.7 Å thick, with its lowest 50% of atoms held. In rev-vdW-DF2's tests of this slab with Cl, CO and an adatom, a finer k-mesh than the energies' moved an energy of adsorption by up to 0.03 eV (1.5%), a wider cell (where the site was the same) by 0.02 eV (0.8%), and more held layers by 0.02 eV (0.9%), where the percentages are of those energies' mean size. ", "method": "Plane-wave PAW DFT in our DFT code. rev-vdW-DF2 made the structures and vibrations, from starts that learned potentials proposed, and r²SCAN+rVV10, optB88-vdW and RPBE are single points on those structures. optB88-vdW is close kin to rev-vdW-DF2, so their agreement shows little, and RPBE has no dispersion, so it binds large fragments too weakly. A star marks what is adsorbed. Each fragment is alone in its cell on a clean face, where a film that grows is crowded and rough. Energies are electronic, with no zero-point energy unless they say so. The slab is Mo64, with its lowest 32 atoms held, in a cell of 1.12 nm² by 22.5 Å, with a dipole correction. Its k-mesh is 2×2 shifted for structures and 3×3 for energies, which are extrapolated from a Gaussian smearing of 0.2 eV. Each energy had a search for lower electronic states. rev-vdW-DF2's also tested for a magnet, and the other methods have spin only where it found one. Wavenumbers are with the slab held still, so by the reduced mass the stretch of a bond to one of its atoms is too low, by up to about half where that atom is much the lighter. Reactants and products are each at their lowest found, and apart, from runs that aren't among those timed here. Atoms count as bonded within 1.22 times the sum of their covalent radii plus 0.1 Å, and hollows of different stacking aren't told apart.", "search": "The learned potential PET-MAD began 18 scans and 40 guesses with the bonds half made, and refined the lowest, which it also tried at 24 other places. Another learned potential climbed from 32 copies of the lowest tops. DFT tried 4 of the lowest paths, and a lower one may exist. Moves between sites and conformers are taken to be faster than the step. One calculator jumped between all these structures, which is the likely cause of any warning on its trajectory's energy.", "known_errors": ["Against 15 barriers of small molecules on Ru, Rh, Ir and NiAl, derived from measurements (three are those of functionals that match molecular beams, one of them RPBE), the mean absolute error was 0.41 eV (46% of the mean size) in rev-vdW-DF2, 0.50 (55%) in r²SCAN+rVV10, 0.35 (39%) in optB88-vdW and 0.16 (18%) in RPBE. On average rev-vdW-DF2 put the 7 from the gas 0.56 eV (77%) too low, the 5 splittings on the surface 0.29 eV (31%) too low and the 3 recombinations 0.28 eV (22%) too high. In rev-vdW-DF2, 29 differences between them of over 0.2 eV (0.87 on average) were 58% off, and 86% had the right sign. So rev-vdW-DF2 missed our pass mark (0.2 eV and 25%, with differences under 50% off and 85% right in sign). RPBE met it. Trends between faces are barely tested. No measured case had a halogen, a precursor or a large ligand, or was on Mo or a silicide.", "In all 26 whole reactions that were checked against tabulated enthalpies (of metal halides, carbonyls and RuO₄), all four methods put the way from the gaseous precursor to the film too far uphill, by a mean 1.6 to 1.9 eV a molecule (47% to 57% of the mean size). Their spread doesn't show this error, and how it's shared among the steps is unknown.", "A random 162 steps were searched again on PET-MAD alone, about three times as hard and from another seed. In rev-vdW-DF2 its top was over 0.1 eV lower (about 14% of a typical barrier) in 24, and that much higher in 11. Only 10 of the lower ones were converged saddles that lead to the products, and those were at most 0.5 eV lower.", "As a test of the program alone, VASP made r²SCAN+rVV10 single points on the same structures for 1099 steps of smaller fragments without spin. Its barriers differed from our DFT code's by a mean 0.004 eV (0.6% of their mean size), and by at most 0.03."], "outcome": "The top is a saddle that was converged on DFT's forces, with a negative curvature along its mode. DFT relaxations from its two sides gave the structures before and after it. Those could stop at 0.05 eV/Å, so either may be a shelf and no true minimum.", "top_above_the_reactants_eV": {"rev-vdW-DF2": 0.55, "r²SCAN+rVV10": 0.56, "optB88-vdW": 0.53, "RPBE": 0.51, "range": "0.05 eV, 9% of their mean size (0.03 eV without RPBE)"}, "reaction_energy_eV": {"rev-vdW-DF2": 0.01, "r²SCAN+rVV10": -0.04, "optB88-vdW": -0.01, "RPBE": -0.03, "range": "0.05 eV, of values near zero (0.05 eV without RPBE)", "signs": "too near zero to tell"}, "rates": {"about": "By transition-state theory, at kT/h over the highest in free energy of the top and the two sides, with no tunnelling, diffusion or count of equivalent paths. Where two fragments meet, a constant is per site, and is to be multiplied by both coverages. The adsorbate's atoms vibrate harmonically on a rigid slab, with imaginary modes and those under 50 cm⁻¹ raised to that, which understates the entropy of what is loosely bound.", "°C": [200, 300, 400], "forward": {"rev-vdW-DF2_zero_point_change_to_the_top_eV": -0.02, "rev-vdW-DF2_prefactor_over_the_top_at_300_°C_per_s": "9.6e+12", "log10_rate_constant_per_s": {"rev-vdW-DF2": [7.3, 8.3, 9.0], "r²SCAN+rVV10": [7.1, 8.2, 8.9], "optB88-vdW": [7.4, 8.4, 9.1], "RPBE": [7.7, 8.6, 9.3], "range": [0.6, 0.4, 0.4], "range_without_RPBE": [0.3, 0.2, 0.2]}}, "backward": {"rev-vdW-DF2_zero_point_change_to_the_top_eV": 0.0, "rev-vdW-DF2_prefactor_over_the_top_at_300_°C_per_s": "3.7e+12", "log10_rate_constant_per_s": {"rev-vdW-DF2": [6.8, 7.8, 8.5], "r²SCAN+rVV10": [6.2, 7.3, 8.1], "optB88-vdW": [6.7, 7.7, 8.5], "RPBE": [6.8, 7.8, 8.5], "range": [0.6, 0.5, 0.4], "range_without_RPBE": [0.6, 0.5, 0.4]}}}, "in_rev-vdW-DF2": {"apart": {"Mo(NO)*": "Mo to 4 Mo; N to 3 Mo; O to 1 Mo", "Mo*": "Mo to 4 Mo", "NO*": "N to 3 Mo; O to 2 Mo"}, "along_the_path": {"before": {"eV_against_the_top_on_the_structures_mesh": -0.56, "parting_Mo1–O3_Å": 2.15, "bonded": "Mo to 4 Mo; N to 3 Mo; O to 1 Mo"}, "top": {"eV_against_the_top_on_the_structures_mesh": 0.0, "parting_Mo1–O3_Å": 2.43, "bonded": "Mo to 4 Mo; N to 3 Mo; O to 1 Mo"}, "after": {"eV_against_the_top_on_the_structures_mesh": -0.32, "parting_Mo1–O3_Å": 3.74, "bonded": "Mo to 4 Mo; N to 3 Mo; O to 1 Mo"}}, "at_the_top": {"bonds_to_the_slab_Å": {"Mo1–Mo(s)": [2.33, 2.48, 2.69, 3.07], "N2–Mo(s)": [2.0, 2.1, 2.1], "O3–Mo(s)": [2.35]}, "own_bonds_Å": {"Mo1–O3": 2.43, "N2–O3": 1.37}, "bader_charge_e": -1.13, "bader_charges_e": {"Mo1": 0.19, "N2": -0.68, "O3": -0.64}, "work_function_eV": {"clean": 4.84, "with_it": 4.68}, "d_band_centre_of_the_bonded_atoms_when_clean_eV": -0.21, "largest_move_of_a_slab_atom_Å": 0.18, "wavenumbers_cm-1": "54i 103 124 171 228 316 416 498 947", "structure_Å": "Mo1 0.00 0.00 1.82; N2 -1.47 2.46 1.31; O3 -0.43 2.36 2.20; Mo(s) -0.84 -1.57 0.10; Mo(s) -1.81 0.93 0.06; Mo(s) 1.91 -1.68 0.09; Mo(s) 1.06 0.90 -0.05; Mo(s) -2.79 3.58 0.12; Mo(s) 0.01 3.40 0.15"}}, "notes_on_the_results": {"doubts": ["Mo(NO)* has a ligand that touches its Mo only by another atom than the usual N, which is 3.08 Å away."]}, "run_times": ["a search for a fragment's poses with the learned potential PET-MAD (67 atoms): 372 s on 16 vCPUs (AMD EPYC).", "a search for a step's saddles with the learned potential PET-MAD (67 atoms): 949 s on 16 vCPUs (AMD EPYC).", "rev-vdW-DF2 search for a saddle and its ends in our DFT code, with the learned potential PET-MAD choosing the steps, 2 runs (67 atoms): 563 to 905 s each on 16 vCPUs (AMD EPYC).", "rev-vdW-DF2 relaxation of a slab in our DFT code (64 atoms): 29 s on 16 vCPUs (AMD EPYC).", "rev-vdW-DF2 single point on a slab in our DFT code, with a search for lower electronic states, 3 runs (64 to 67 atoms): 19 to 398 s each on 16 vCPUs (AMD EPYC).", "r²SCAN+rVV10 single point on a slab in our DFT code, with a search for lower electronic states, 2 runs (64 to 67 atoms): 123 to 184 s each on 16 vCPUs (AMD EPYC).", "optB88-vdW single point on a slab in our DFT code, with a search for lower electronic states, 2 runs (64 to 67 atoms): 37 to 65 s each on 16 vCPUs (AMD EPYC).", "RPBE single point on a slab in our DFT code, with a search for lower electronic states, 2 runs (64 to 67 atoms): 32 to 62 s each on 16 vCPUs (AMD EPYC).", "searches for saddles and their ends with a learned potential, and not DFT (67 atoms): 20 s on one shared H100.", "rev-vdW-DF2 force constants of an adsorbate by finite differences in our DFT code (67 atoms): 328 s on 16 vCPUs (AMD EPYC)."]}